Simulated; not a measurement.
{"formula": "TaSbO4", "space_group": "Pc", "property": "electric field gradients and quadrupole couplings", "method": {"name": "r²SCAN", "program": "dft", "known_error": "In our tests on 74 crystals, 83 quadrupole couplings of various elements lay typically 10% from the measured ones, and within 25% four times in five, though small ones can be far off."}, "notes": ["The gradients are for atoms at rest. Vzz is the tensor's principal value of largest size. A coupling is the size of eQVzz/h, for the isotope's tabulated quadrupole moment Q (Stone, IAEA, INDC(NDS)-0833, 2021). A site's number counts its element's sites in the structure's order.", "Spin–orbit coupling is left out, which can move the gradients at and beside Ta and Sb. In our tests it moved some heavy elements' by next to nothing, and Bi's in Bi₂Se₃ by over half.", "The remaining notes are on the crystal's structure and ground state.", "The gap in r²SCAN is typically 20 to 30% too narrow, by our tests."], "structure": {"cell": {"a": 5.293, "b": 5.596, "c": 5.6, "beta": 99.09}, "sites": [["Ta", "2a", 0, 0.1634, 0], ["Sb", "2a", 0.4673, 0.3035, 0.5584], ["O", "2a", 0.2261, 0.0996, 0.7226], ["O", "2a", 0.2417, 0.4117, 0.1067], ["O", "2a", 0.7229, 0.3657, 0.8637], ["O", "2a", 0.8423, 0.0967, 0.2799]], "relaxed_in": "r²SCAN", "starting_structure": "a calculated one from the Alexandria database"}, "values": {"sites": {"Ta": {"Vzz_1e21_V_per_m2": -17.0, "asymmetry": 0.37, "isotope": "181Ta", "quadrupole_coupling_size_MHz": 1303, "highest_NQR_line_MHz": 275}, "Sb": {"Vzz_1e21_V_per_m2": -26.2, "asymmetry": 0.13, "Vzz_axis": "at 51° to its shortest bond (to O)", "isotope": "121Sb", "quadrupole_coupling_size_MHz": 344, "highest_NQR_line_MHz": 103}, "O1": {"Vzz_1e21_V_per_m2": 4.57, "asymmetry": 0.71, "isotope": "17O", "quadrupole_coupling_size_MHz": 2.83, "highest_NQR_line_MHz": 0.785}, "O2": {"Vzz_1e21_V_per_m2": 6.39, "asymmetry": 0.45, "isotope": "17O", "quadrupole_coupling_size_MHz": 3.95, "highest_NQR_line_MHz": 1.14}, "O3": {"Vzz_1e21_V_per_m2": 5.53, "asymmetry": 0.59, "isotope": "17O", "quadrupole_coupling_size_MHz": 3.43, "highest_NQR_line_MHz": 0.97}, "O4": {"Vzz_1e21_V_per_m2": -1.94, "asymmetry": 0.29, "isotope": "17O", "quadrupole_coupling_size_MHz": 1.2, "highest_NQR_line_MHz": 0.355}}}, "ground_state": {"method": "r²SCAN", "program": "dft", "energy_above_hull_meV_per_atom": 94, "magnetic_order": "none"}, "notes_on_the_results": {"notes": ["Among the atoms of Sb, Vzz lies along 2 different directions.", "By Löwdin's projections, Sb's p orbital along the axis of Vzz holds 0.72 electrons, and the two across it 0.50 each on average. These counts move charge from anions to cations, so they compare only between sites with like neighbours, and to about 0.03 electron. In our tests such counts followed large changes of a gradient, but not always those of about 10%.", "The remaining notes are on the crystal's structure and ground state.", "The crystal lies 94 meV per atom above another structure of this formula, one from the Materials Project in space group Pnna."]}, "run_times": {"this_property": ["r²SCAN single point with electric field gradients (12 atoms, 224 k-points): 47 s on 4 vCPUs (Intel Xeon).", "r²SCAN single point (12 atoms, 224 k-points): 51 s on 4 vCPUs (Intel Xeon).", "Together these used 6.5 vCPU-minutes."]}}